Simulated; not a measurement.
{"formula": "CdGeIrO6", "space_group": "P-31c", "property": "band gap", "method": {"name": "HSE06, without phonons or spin–orbit coupling", "program": "dft", "known_error": "In our one test on a magnet of a 4d or 5d metal HSE06's gap was about 2 eV wider than the measured one, and in 44 magnetic insulators of 3d metals it missed by 0.7 eV on average."}, "notes": ["Whether the gap is direct is judged in the zone of the magnetic cell, which is twice as large as the crystal's primitive cell and folds its bands.", "Spin–orbit coupling, which is left out, may change this gap.", "The remaining notes are on the crystal's structure and ground state.", "The magnetic orders were compared without spin–orbit coupling, which is strong on Ir, and can change which is lowest.", "r²SCAN can choose the wrong magnetic order, or give one to a crystal that really has none."], "caution": "Some of these results are doubtful; see the notes after them.", "structure": {"cell": {"a": 5.058, "c": 9.579}, "sites": [["Cd", "2b", 0, 0, 0], ["Ge", "2c", "1/3", "2/3", 0.25], ["Ir", "2d", "2/3", "1/3", 0.25], ["O", "12i", 0.0047, 0.3704, 0.1419]], "relaxed_in": "r²SCAN", "starting_structure": "a calculated one from the Alexandria database"}, "values": {"band_gap_eV": 1.65, "gap_type": "indirect, but nearly direct", "least_direct_gap_eV": 1.67, "band_gap_with_spin_orbit_eV": null}, "ground_state": {"method": "r²SCAN", "program": "dft", "energy_above_hull_meV_per_atom": 41, "band_gap_eV": 0.51, "band_gap_with_spin_orbit_eV": 0.5, "magnetic_order": "antiferromagnetic", "kind_of_order_is_decided_in_this_method": false}, "notes_on_the_results": {"notes": ["HSE06 can hold up moments and open a false gap in a compound of a 4d or 5d metal that is really a metal, as many ruthenates and molybdates are.", "HSE06 with spin–orbit coupling isn't set up here for magnets. The change that the coupling makes in r²SCAN would leave a gap of 1.64 eV, but what it does to this partly filled shell there needn't hold in HSE06.", "The remaining notes are on the crystal's structure and ground state.", "The magnetic order is undecided, since the states that were compared may fill their orbitals differently."]}, "run_times": {"this_property": ["HSE06 single point with band energies (36 atoms, 16 k-points, bands at 8 k-points, spin-polarised): 3.1 min on 16 vCPUs (Intel Xeon)."]}}